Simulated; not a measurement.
{"formula": "YMgSe2", "space_group": "R3m", "property": "plasma frequency and Fermi velocity", "method": {"name": "r²SCAN", "program": "The DFT code and BoltzTraP2 26.3.1", "known_error": "In our tests on 28 metals, its plasma frequencies missed the measured ones by 13% in the median and were mostly too high, most of all in the magnets Fe and FeSn, at 1.7 and 2.6 times the measured."}, "notes": ["BoltzTraP2 interpolated the bands from 663 irreducible k-points. The sums over the Fermi surface are at 300 K, without spin–orbit coupling. The plasma frequency is Drude's, unscreened. All electrons are taken to have one mean free path λ, which isn't calculated. Correlations that make electrons heavier are left out.", "These are the figures of the magnetic order that is given, and can change much with that order.", "The remaining notes are on the crystal's structure and ground state.", "r²SCAN can give a metal moments that are too large, or that the real one lacks, and can choose the wrong order."], "caution": "Some of these results are doubtful; see the notes after them.", "structure": {"cell": {"a": 3.876, "c": 20.822}, "sites": [["Y", "3a", 0, 0, 0], ["Mg", "3a", 0, 0, 0.1678], ["Se", "3a", 0, 0, 0.5745], ["Se", "3a", 0, 0, 0.7576]], "relaxed_in": "r²SCAN", "starting_structure": "a calculated one from the Alexandria database"}, "values": {"plasma_frequency_eV": 0.69, "rms_fermi_velocity_1e5_m_per_s": 2.11, "resistivity_times_mean_free_path_1e-16_ohm_m2": 262, "lowest_plasma_frequency_eV": 0.49, "highest_plasma_frequency_eV": 0.77, "resistivity_times_mean_free_path_along_best_axis_1e-16_ohm_m2": 203, "resistivity_times_mean_free_path_along_worst_axis_1e-16_ohm_m2": 628, "spin_polarisation_of_current_percent": 22}, "ground_state": {"method": "r²SCAN", "program": "dft", "energy_above_hull_meV_per_atom": 72, "magnetic_order": "ferromagnetic", "kind_of_order_is_decided_in_this_method": false}, "notes_on_the_results": {"notes": ["The plasma frequency is 0.77 eV in the ab plane and 0.49 along c, with a root mean square of 0.69.", "The resistivity times λ is 203 × 10⁻¹⁶ Ω m² in the ab plane and 628 along c, with a harmonic mean of 262.", "The mean plasma frequency is 0.54 eV for the majority spin and 0.43 eV for the minority spin, which add in squares. In these sums the two spins have 0.02 and 0.08 states per eV and atom, with root-mean-square velocities of 3.83 and 1.46 × 10⁵ m/s. With one relaxation time, the current's spin polarisation is 22%, in favour of the majority spin.", "In this method it has few carriers, whose number rests on a slight overlap of the bands, so these figures are only rough.", "The remaining notes are on the crystal's structure and ground state.", "The magnetic order is undecided, since the lowest states are too close to rank with confidence.", "The Y ions lie on a symmetry axis and, by a rough count from the net moment, may have their d level partly filled, and no run started from a Jahn–Teller distortion that alternates from ion to ion. So r²SCAN could have missed a gap that needs such a distortion, or an order of the orbitals or charges."]}, "run_times": {"this_property": ["r²SCAN single point with band energies, 5 runs (4 atoms, 3,136 k-points, spin-polarised): from 12 s (bands at 98 k-points) to 29 s (bands at 320 k-points) on 16 vCPUs (AMD EPYC), summing to 1.8 min.", "BoltzTraP2, band interpolation and Boltzmann transport, 3 runs (4 atoms, 2 bands): from 2 s (98 irreducible k-points) to 3 s (663 irreducible k-points) on 4 vCPUs (Intel Xeon), summing to 8 s.", "Together these used 29 vCPU-minutes."]}}